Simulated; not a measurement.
{"formula": "FeUO4", "space_group": "Pca2_1", "property": "magnetic ground state among collinear orders", "method": {"name": "r²SCAN+U (U = 2.5 eV on Fe and 1 eV on uranium)", "program": "dft", "known_error": "On oxides and halides with a U in our tests, it told rightly whether a magnet has a net moment or is an antiferromagnet in 158 of 184, missed measured ordered moments by 0.3 μB on average, and gave an order to 10 of 11 that really have none."}, "notes": ["The moments are spins alone, and a site's is that within a sphere whose radius is about 0.4 of its atom's shortest bond.", "A label such as O2 counts that element's sites, in the structure's order.", "The values with spin–orbit coupling rest on a further run, with no atom moved and the spins started along c. All the others leave it out.", "A real form can lie above another if it is made at high pressure or temperature. DFT can also misrank two forms, as r²SCAN puts rutile above anatase, and hcp Co above bcc.", "In our tests on oxides, the gap in r²SCAN with a U missed measured ones by 0.5 eV on average, and was about as often too wide as too narrow.", "With spin–orbit coupling a gap in r²SCAN+U is usually too narrow, so it needn't be nearer the real one than the gap without.", "With a U, an order of the d orbitals can distort a crystal far more than it really does."], "caution": "Some of these results are doubtful; see the notes after them.", "structure": {"cell": {"a": 11.923, "b": 4.888, "c": 5.258}, "sites": [["Fe", "4a", 0.1922, 0.2486, 0], ["U", "4a", 0.0759, 0.75, 0.4927], ["O", "4a", 0.0509, 0.4681, 0.8379], ["O", "4a", 0.0578, 0.0291, 0.1477], ["O", "4a", 0.1843, 0.9921, 0.6598], ["O", "4a", 0.1902, 0.4926, 0.3416]], "relaxed_in": "r²SCAN+U (U = 2.5 eV on Fe and 1 eV on uranium)", "starting_structure": "a measured one from the Crystallography Open Database"}, "values": {"magnetic_order": "antiferromagnetic", "kind_of_order_is_decided_in_this_method": true, "net_moment_μB_per_formula_unit": 0.0, "site_moments_μB": {"Fe": [3.41, -3.41], "O2": [0.04, -0.04], "O3": [0.03, -0.03], "O4": [0.04, -0.04]}, "with_spin_orbit": {"sizes_of_spin_moments_μB": {"Fe": 3.41}}, "without_it_on_the_same_k_points": {"sizes_of_spin_moments_μB": {"Fe": 3.41}}, "list_of_orders": [{"order": "the ground state's order (spins opposed in none of the Fe–Fe pairs at 2.97 Å, all at 4.89 Å, none at 5.26 Å and half at 5.82 Å)", "energy_meV_per_magnetic_atom": -2.2}, {"order": "spins opposed in none of the Fe–Fe pairs at 2.97 Å, none at 4.89 Å, none at 5.26 Å and all at 5.82 Å", "energy_meV_per_magnetic_atom": -0.5}, {"order": "parallel spins", "energy_meV_per_magnetic_atom": 0}, {"order": "spins opposed in half of the Fe–Fe pairs at 2.97 Å, all at 4.89 Å, all at 5.26 Å and half at 5.82 Å", "energy_meV_per_magnetic_atom": 4.4}, {"order": "spins opposed in all of the Fe–Fe pairs at 2.97 Å, none at 4.89 Å, none at 5.26 Å and all at 5.82 Å", "energy_meV_per_magnetic_atom": 10.9}]}, "ground_state": {"method": "r²SCAN+U", "program": "dft", "energy_above_hull_meV_per_atom": 114}, "notes_on_the_results": {"notes": ["By their coarse meshes of k-points, the list's energies can be several meV off.", "The crystal's relaxation began in space group Pbcn with 24 atoms in the primitive cell, and didn't keep that symmetry.", "Another structure of this formula, a measured one (COD 1008066) in space group Pbcn, lies 111 meV per atom below the crystal.", "Spins are parallel out to 2.97 Å, and opposed in all of the Fe–Fe pairs at 4.89 Å and in none at 5.26 Å. The spins form (010) layers 2.5 Å apart, two up and two down.", "This is the lowest state found from 16 collinear starts. The list's distances and energies, per Fe, are from rougher runs with fewer k-points, on the structure relaxed from parallel spins. With the full k-points, and relaxed only where that promised a gain, this state lies 2.2 meV per Fe below parallel spins. Relaxing this order promised next to no gain, so its structure is the one to which the parallel start relaxed. The list leaves out further states, from +5.9 up.", "The electrons with a U may settle in several states, and this is the lowest that a search found in this cell. The orbitals with a U have less symmetry than the starting structure, and the atoms were free to follow. A run that starts from free atoms' orbitals, with high parallel spins, ends instead in another insulating state with moments of 4.0 μB. That lies 8 meV per atom above the lowest state that a search of the orbitals finds, with both on a starting guess that a learned potential had relaxed and DFT hadn't.", "The ground state's band edges weren't searched for again with spin–orbit coupling, so its gap with that may be too wide."]}}